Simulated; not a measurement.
{"formula": "C7H6S4", "space_group": "P2_1/c", "property": "relaxed structure and formation energy", "method": {"name": "r²SCAN+rVV10", "program": "dft", "known_error": "On molecular and organic crystals with hydrogen in our tests, none with a Hubbard U, it put 14 formation energies 0.1 eV per atom below their measured enthalpies, and made volumes 5% too small, on average. Its competing phases and elements may have used any of our builds. Put on one zero, their energies agreed within 0.13 meV per atom in nine of ten, but about one magnetic run in fifty ended in another state."}, "notes": ["DFT took every step of the relaxation. No distortion of lower symmetry was looked for, except any that an order of spins or orbitals brings, so the crystal may be unstable against one.", "The hull is built from a list of measured and predicted phases of these elements, in the same method. Most of those were relaxed by a learned potential and then loosely by DFT, which in a few left the potential's cell as it was.", "The formation energy leaves out zero-point energy, which matters with so much hydrogen.", "The cohesive energy is relative to free atoms, and not to free molecules.", "An organic compound can lie far above the hull and still keep, since its bonds change only over high barriers.", "The groups are judged by their atoms' distances, and leave out bonds to metals.", "A label such as C1 counts that element's sites, in the structure's order.", "The formation energy is relative to graphite, H₂ molecules and orthorhombic S₈.", "Our list of phases has no other structure of this formula, so none was compared.", "In a crystal of molecules, the gap in r²SCAN+rVV10 was typically 35 to 45% narrower than by G₀W₀ in our tests."], "structure": {"cell": {"a": 8.178, "b": 10.179, "c": 10.143, "beta": 92.33}, "sites": [["C", "4e", 0.0598, 0.0773, 0.29], ["C", "4e", 0.1241, 0.1542, 0.9454], ["C", "4e", 0.1593, 0.0964, 0.4149], ["C", "4e", 0.1868, 0.2127, 0.4809], ["C", "4e", 0.2392, 0.5094, 0.9825], ["C", "4e", 0.325, 0.0262, 0.5968], ["C", "4e", 0.3532, 0.7257, 0.0852], ["H", "4e", 0.0196, 0.127, 1.0038], ["H", "4e", -0.0047, 0.6687, 0.2459], ["H", "4e", -0.0392, 0.4926, 0.8054], ["H", "4e", 0.1349, 0.0366, 0.213], ["H", "4e", 0.2182, 0.0787, -0.0398], ["H", "4e", 0.083, 0.1526, 0.8419], ["S", "4e", 0.2406, 0.675, 0.9458], ["S", "4e", 0.3099, 0.1922, 0.6236], ["S", "4e", 0.4017, 0.6185, 0.6129], ["S", "4e", 0.4149, 0.5977, 0.1897]], "relaxed_in": "r²SCAN+rVV10", "before_relaxation": {"source": "a measured one from the Crystallography Open Database", "space_group": "P2_1/c", "cell": {"a": 8.442, "b": 10.174, "c": 10.579, "beta": 94.13}, "sites": [["C", "4e", 0.0596, 0.0738, 0.2966], ["C", "4e", 0.1416, 0.1586, 0.935], ["C", "4e", 0.1613, 0.0923, 0.4134], ["C", "4e", 0.1978, 0.2076, 0.4733], ["C", "4e", 0.2378, 0.5151, 0.9833], ["C", "4e", 0.3269, 0.0229, 0.5887], ["C", "4e", 0.3468, 0.7308, 0.0854], ["H", "4e", 0.0304, 0.1618, 0.9089], ["H", "4e", 0.0454, 0.6051, 0.191], ["H", "4e", 0.0551, 0.518, 0.7754], ["H", "4e", 0.1025, 0.122, 0.229], ["H", "4e", 0.1587, 0.0997, 0.0055], ["H", "4e", 0.1996, 0.1281, 0.8659], ["S", "4e", 0.2319, 0.6831, 0.9522], ["S", "4e", 0.3234, 0.1885, 0.6101], ["S", "4e", 0.3923, 0.6149, 0.6181], ["S", "4e", 0.4179, 0.601, 0.1809]]}}, "values": {"formation_energy_eV_per_atom": 0.045, "energy_above_hull_meV_per_atom": 159, "cohesive_energy_eV_per_atom": 4.68, "band_gap_eV": 2.0, "gap_is_direct": false, "least_direct_gap_eV": 2.06, "density_g_per_cm3": 1.72, "volume_Å3_per_atom": 12.41, "magnetic_order": "none", "covalent_groups_of_non_metals_per_formula_unit": {"C7H6S4": 1}, "dimensions_of_bonding": 0, "is_polar": false, "nearest_neighbours_Å": {"C–H": 1.09, "C–C": 1.37, "C–S": 1.66}, "neighbours": {"C1 and C2": "3 H at 1.09 Å and 1 C at 1.49 Å", "C3": "3 C (1 at 1.37, 1 at 1.42 and 1 at 1.49 Å)", "C4 and C5": "2 C at 1.37 to 1.49 Å (115 to 128° apart) and 1 S at 1.73 to 1.74 Å", "C6": "1 C at 1.38 Å and 2 S at 1.72 Å", "C7": "3 S (1 at 1.66, 1 at 1.73 and 1 at 1.74 Å)", "H1, H2, H3, H4, H5 and H6": "1 C at 1.09 Å", "S1, S2 and S4": "2 C at 1.72 to 1.74 Å (92 to 97° apart)", "S3": "1 C at 1.66 Å"}, "lowest_mixture_of_other_formulas": [{"formula": "CH4", "space_group": "I-43m", "share_of_atoms": 0.441, "formation_energy_eV_per_atom": -0.258, "structure_is_from": "the Materials Project"}, {"formula": "C", "share_of_atoms": 0.324}, {"formula": "S", "share_of_atoms": 0.235}], "energy_above_that_mixture_meV_per_atom": 159}, "measured": ["The calculation began from the structure of COD 4344171 (Higashino et al., Inorganic chemistry, 2015, doi:10.1021/acs.inorgchem.5b01678)."], "notes_on_the_results": {"notes": ["Its volume ends 7% smaller than in the measured structure from which it began. The calculation leaves out thermal and zero-point expansion.", "The strongest bonds, judged by their lengths, form separate C₇H₆S₄ groups, and the shortest contact between those is H–H at 2.23 Å. Between atoms other than H it is S–S at 3.30 Å.", "No moments survive from a start with parallel spins.", "The band gap is indirect, from a point near k = (0.5, 0.39, 0) to the zone-boundary point k = (0.5, 0, 0). At their nearest, the two edges' k-points lie 0.24 Å⁻¹ apart. The least direct gap lies at a point near k = (0.5, 0.26, 0). Here k is in the reciprocal axes of the conventional cell."]}, "run_times": {"relaxation_and_ground_state": ["The learned potential PET-MAD, first guess at the structure, which DFT may not use (68 atoms): 44 s on 4 vCPUs (Intel Xeon).", "r²SCAN+rVV10 single point, 2 runs (68 atoms, 12 k-points, spin-polarised): 11 to 14 s each on 16 vCPUs (AMD EPYC).", "r²SCAN+rVV10 relaxation, 6 runs (68 atoms): from 14 s (12 k-points, 2 steps) to 55 s (12 k-points, 16 steps) on 16 vCPUs, summing to 3.0 min.", "r²SCAN+rVV10 single point with band energies, 3 runs (68 atoms, 12 k-points): from 29 s (bands at 24 k-points) to 60 s (bands at 64 k-points) on 16 vCPUs (Intel Xeon), summing to 2.1 min.", "Together these used 91 vCPU-minutes."]}}